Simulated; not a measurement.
{"formula": "MgCO3", "space_group": "R-3c", "property": "the formation energy and the cohesive energy", "method": {"name": "the RPA on formation and cohesion, starting from the crystal as relaxed in r²SCAN", "program": "VASP 6.6.1", "as_run": ["VASP calculated the energy by the RPA, with exact exchange, on r²SCAN's orbitals, for the structure that r²SCAN relaxed, and moved no atom."], "by_quantity": ["formation energy, cohesive energy: RPA"], "in_general": "Exact exchange plus correlation in the random-phase approximation (RPA), on r²SCAN's orbitals, for the relaxed crystal, its elements and most free atoms, without vibrations. It takes metals and magnets. In our tests it missed 41 measured formation enthalpies by 0.05 eV per atom on average, and r²SCAN by 0.07. Twelve light insulators' cohesive energies were 0.1 to 0.4 eV per atom below the measurements in Goldzak et al. (2022). VASP gives the exchange and correlation energies. In a second check, our DFT code repeats them for the crystal and most elements, but no free atom. Our own scripts combine and extrapolate runs with several cutoffs, k-meshes, boxes and frozen cores.", "caveats": ["In our tests the RPA bound most nonmagnetic oxides and fluorides too weakly, usually by under 0.1 eV per atom, and at worst by about 0.2.", "The error is judged from the changes with the k-mesh and from tests against a second program. The cohesive energy's error also has an allowance for the free atoms, which is largest, and partly a guess, for an open d shell. Both errors leave out the RPA's own error.", "The RPA's orbitals, r²SCAN's and not PBEsol's, were chosen here partly because they matched measured energies and volumes slightly better, in tests that may have included this crystal."]}, "notes": ["VASP calculated the energy by the RPA, with exact exchange, on r²SCAN's orbitals, for the structure that r²SCAN relaxed, and moved no atom.", "The error is judged from the changes with the k-mesh and from tests against a second program. The cohesive energy's error also has an allowance for the free atoms, which is largest, and partly a guess, for an open d shell. Both errors leave out the RPA's own error. Between two forms of one formula the elements cancel, which usually leaves an error of 0.01 to 0.025 eV per atom. The calculations went as far as 54 k-points for MgCO₃."], "values": {"formation_energy_by_the_RPA_in_eV_per_atom": -2.24, "cohesive_energy_by_the_RPA_in_eV_per_atom": 5.41}, "structure": {"cell": {"a": 4.636, "c": 14.949}, "sites": [["Mg", "6b", 0, 0, 0], ["C", "6a", 0, 0, 0.25], ["O", "18e", 0.277, 0, 0.25]], "relaxed_in": "r²SCAN", "starting_structure": "a measured one from the Crystallography Open Database"}, "notes_on_the_results": {"notes": ["Formation energy by the RPA: −2.24 ± 0.03 eV per atom, from hcp Mg (space group P6_3/mmc), graphite (space group P6_3/mmc) and O₂ molecules, whose energies were found beforehand. Solid Mg and C are as r²SCAN+rVV10 relaxed them.", "r²SCAN itself gives a formation energy of −2.211 eV per atom. In our tests the RPA bound most nonmagnetic oxides and fluorides too weakly, usually by under 0.1 eV per atom, and at worst by about 0.2.", "Cohesive energy by the RPA: 5.41 ± 0.05 eV per atom, from free atoms, without zero-point motion. For comparison, it gives 1.37 for hcp Mg, 7.10 for graphite and 2.46 for O₂ molecules, in eV per atom.", "r²SCAN itself gives a cohesive energy of 5.78 eV per atom. On the same structure as the RPA, exact exchange alone gives 3.7 eV per atom."], "on_the_method": {"uncertainty_of_the_calculation": {"formation energy": "0.03 eV per atom", "cohesive energy": "0.05 eV per atom"}}}, "run_times": {"this_calculation": ["Choice of k-meshes: 1 s on 4 vCPUs (AMD EPYC).", "VASP, r²SCAN ground state, 4 runs (10 atoms): from 16 s (2×2×2 k-mesh) to 92 s (864 k-points) on 16 vCPUs, summing to 2.7 min.", "VASP, RPA@r²SCAN total energy with its ground state (10 atoms, 2×2×2 k-mesh, 540 eV cutoff, all bands, 360 eV response cutoff): 8.0 min on 32 vCPUs (AMD EPYC).", "VASP, RPA@r²SCAN total energy at reduced cutoffs with its ground state, 2 runs (10 atoms, 400 eV cutoff, bands to 220 eV, 150 eV response cutoff): 54 s (2×2×2 k-mesh) and 2.3 min (3×3×3 k-mesh) on 16 vCPUs.", "VASP, RPA@r²SCAN total energy at reduced cutoffs with its ground state (10 atoms, 54 k-points, 400 eV cutoff, bands to 220 eV, 150 eV response cutoff): 4.4 min on 32 vCPUs (AMD EPYC).", "Together these used 8.2 vCPU-hours."]}}